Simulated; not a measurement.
{"formula": "Ca4SbAsO", "space_group": "I4mm", "property": "second-order optical susceptibility", "method": {"name": "r²SCAN perturbation theory to third order, for the electrons at low frequency with the ions held", "program": "The DFT code, with our own scripts for the figures over directions", "known_error": "In our tests on 17 crystals with gaps over 1.5 eV in r²SCAN, a main entry was typically 15% from the one measured with infrared light and at worst 3 times it, in NaNO₂, and small entries were far rougher."}, "notes": ["The response has local fields but no excitons, and keeps r²SCAN's own gap, which is about 1.5 eV on its k-mesh, though a mesh can miss the band edges.", "d is half of χ⁽²⁾, in Voigt's notation with x, y and z along a, b and c. Symmetry, and Kleinman's at low frequency, gives the entries that aren't listed, and all change sign in the inverted crystal.", "A powder's d is Kurtz and Perry's root mean square over orientations, which ignores phase matching. The largest d is a size, without its sign.", "Miller's ratio is the powder's d over the cube of the mean linear susceptibility.", "The values leave out spin–orbit coupling.", "The remaining notes are on the crystal's structure and ground state.", "The gap in r²SCAN is typically 20 to 30% too narrow, by our tests.", "With spin–orbit coupling a gap in r²SCAN is usually too narrow, so it needn't be nearer the real one than the gap without."], "values": {"powder_d_pm_per_V": 2.67, "largest_d_with_pump_and_harmonic_polarised_alike_pm_per_V": 4.19, "light_polarised_for_that_d": "along c", "d_pm_per_V": {"d33": 4.19, "d31": -2.64}, "refractive_indices_for_light_polarised": {"across c": 2.713, "along c": 2.639}, "miller_ratio_pm_per_V": 0.011}, "structure": {"cell": {"a": 4.594, "c": 16.121}, "sites": [["Ca", "2a", 0, 0, 0], ["Ca", "2a", 0, 0, 0.3458], ["Ca", "4b", 0, 0.5, 0.1581], ["Sb", "2a", 0, 0, 0.8026], ["As", "2a", 0, 0, 0.5286], ["O", "2a", 0, 0, 0.1462]], "relaxed_in": "r²SCAN", "starting_structure": "a calculated one, made by putting other elements into a structure from the Materials Project or the Crystallography Open Database and relaxing it with the learned potential PET-OMat"}, "ground_state": {"method": "r²SCAN", "program": "dft", "energy_above_hull_meV_per_atom": 1, "magnetic_order": "none"}, "run_times": {"this_property": ["r²SCAN DFPT Raman tensors and χ⁽²⁾ with their ground state (7 atoms, 5×5×5 k-mesh, 13×13×13 k-mesh for the density and further k-points of its own for the field's response): 5.6 min on 16 vCPUs (Intel Xeon)."]}}